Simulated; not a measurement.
{"formula": "NiAl", "space_group": "Pm-3m", "property": "dilute substitutional solute", "of": {"solute": "Sn"}, "method": {"name": "r²SCAN supercell, relaxed in a fixed cell and corrected for its strain", "program": "dft", "known_error": "In pure non-magnetic metals, plain r²SCAN missed 22 measured heats of solution by 0.13 eV on average and up to 0.5, 32 changes of volume by 0.6 Å³ and up to 3.8, with transition metals' the worst, and 18 bindings with a vacancy by 0.07 eV and up to 0.2, and all three heats at saturation were 0.3 to 0.7 eV too high; no compound was checked."}, "notes": ["One atom of Sn took the place of one of Al or Ni in a supercell of 64 atoms that repeats every 9.9 Å, and the atoms were relaxed in the fixed cell. Each of two unlike sites was calculated.", "No site between the atoms was calculated. Each relaxation kept its starting symmetry, so a lower form with less would have been missed. Zero-point motion and the entropy of vibrations are left out."], "caution": "Some of these results are doubtful; see the notes after them.", "values": {"replaces": "Al", "heat_of_solution_from_its_element_eV": 0.62, "chemical_potential_of_the_replaced_atom_for_that_heat_from_its_element_eV": -1.14, "heat_of_solution_at_saturation_eV": 0.83, "change_of_volume_Å3_per_solute_atom": 7.5, "strongest_binding_with_a_neighbouring_vacancy_that_is_not_rare_at_that_chemical_potential_eV": 0.3, "that_vacancy_is_of": "Ni"}, "structure": {"cell": {"a": 2.863}, "sites": [["Ni", "1a", 0, 0, 0], ["Al", "1b", 0.5, 0.5, 0.5]], "relaxed_in": "r²SCAN", "starting_structure": "a measured one from the Crystallography Open Database"}, "ground_state": {"method": "r²SCAN", "program": "dft", "energy_above_hull_meV_per_atom": 0, "magnetic_order": "none"}, "notes_on_the_results": {"notes": ["Its heat of solution on Al is 0.62 eV, counted from grey Sn (space group Fd-3m). That is for the growth of the host that favours the solute most, with a chemical potential, counted from the element at 0 K, of −1.14 eV for Al, in equilibrium with solid Ni₅Al₃ from the Materials Project. It would be 3.02 eV on Ni, in the growth that favours each. So those differences aren't site preferences. In a growth in which the host is poorest in Al, the Sn prefers the site of Al to that of Ni by 3.02 eV. In a growth in which the host is poorest in Ni, the Sn prefers the site of Al to that of Ni by 1.77 eV. At saturation the heat on Al is 0.83 eV, with chemical potentials, counted from the elements at 0 K, of −0.03 eV for Sn and −0.96 eV for Al, in equilibrium with solid NiSn. The higher that is, the less dissolves. r²SCAN puts grey tin about 0.1 eV too low beside the metal, which raises a heat that is counted from it.", "Relaxing moves the nearest atoms: 8 Ni by 0.07 Å outwards on average; 6 Al by 0.04 Å outwards on average. By the cell's stress and the host's bulk modulus, each atom of Sn would swell the crystal by 7.5 Å³, or 64% of a mean atom's volume. For the fixed cell's strain, 0.03 eV has been taken off its energy there. For so large a misfit, larger cells changed the heats by up to 0.2 eV in our tests. No moment was put on the solute.", "Its binding energy with a vacancy of Ni at 2.48 Å is 0.30 eV, so they attract. There the Sn, which is on Al, moves 0.14 Å towards the empty site. With other neighbours it is 0.32 eV for Al at 2.86 Å. Each is counted from the solute and the vacancy in cells of their own, with every cell corrected for its strain. A lone vacancy takes 0.83 eV on Ni and 1.60 eV on Al, in the growth for which the heat of solution is given. A kind that takes over 0.3 eV more than the cheapest is rare, and its binding doesn't count.", "The remaining notes are on the crystal's structure and ground state.", "Learned potentials relaxed some other structures of this formula and put them higher, and DFT didn't calculate them, so one may still be lower."]}, "run_times": {"this_property": ["Choice of a supercell: 3 s on 16 vCPUs (Intel Xeon).", "r²SCAN single point, 3 runs (2 atoms, 6,912 k-points): 9 to 10 s each on 4 vCPUs (Intel Xeon), summing to 28 s.", "r²SCAN single point, 12 runs: from 22 s (64 atoms, 3×3×3 k-mesh, spin-polarised) to 2.0 min (63 atoms, 6×6×6 k-mesh) on 16 vCPUs, summing to 11 min.", "r²SCAN relaxation in a fixed cell, 12 runs (3×3×3 k-mesh): from 13 s to 66 s (both of those: 63 atoms, 4 steps) on 16 vCPUs, summing to 5.8 min.", "Together these used 4.5 vCPU-hours.", "Its runs, timed or not, include those on the perfect crystal, but not any shared ones behind its elements' energies and its competing phases."]}}